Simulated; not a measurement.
{"property": "local vibrational modes of a defect", "host": "bulk hexagonal BN", "formula": "BN", "defect": "Be on a site of B paired with an interstitial H", "symbol": "Be_B–H_i", "charge": "0", "space_group_of_the_host": "P6_3/mmc", "series": ["Local modes of an interstitial H paired with another defect, in bulk hexagonal BN", "Local modes of Be_B–H_i in bulk hexagonal BN, by charge", "Local modes of Be_B–H_i(0) across hosts"], "method": "Every value is calculated by DFT, and not measured, in the plane-wave PAW program VASP 6.6.1, and is in the meta-GGA r²SCAN unless it's under another method's name. The cell has 96 sites, on the measured lattice (Wyckoff, Crystal Structures, volume 1, 1963), with one mean-value k-point, a cutoff of 500 eV and the PAW files B_GW, Be, H_GW and N_GW_new. Each run began with a rough one in PBEsol. The form and spin that it starts from were the lowest at this charge in HSE06, in a search of many sites, shapes and spins in our DFT code, on an earlier build, in which this charge is stable for some Fermi levels. That leaves out states whose carrier spreads into the host's bands. Such a search misses a lower form in about 4% of cases. r²SCAN relaxed that start, and moved the light atom (H#1) by ±0.02 Å along three axes. The other force constants began as the perfect supercell's in r²SCAN, with guessed springs for new bonds. Those that a local mode needs were then calculated, by further moves along it, until at least 95% of it lay along calculated moves. That analysis is by our own code. To compare methods, the screened hybrid HSE06 and the GGAs PBEsol and RPBE were each set to relax the defect in that cell, and to move it there along the highest of those modes, up to three (only the highest of a degenerate set), allowing for a small change in their shape. All keep that one lattice. Each method's own would change its values. A stretch's anharmonic levels solve Schrödinger's equation on r²SCAN's curve along that mode alone. That leaves out its coupling to bends, rotation and the neighbours' own motion, which matters most for H between two atoms or in a strong hydrogen bond. There is no dispersion term, spin–orbit coupling, temperature or zero-point expansion of the lattice.", "lab_check": "For modes of H, r²SCAN passed a check against 43 measured lines, mostly stretches, in Si, Ge, III–V and II–VI compounds and oxides. Taking the anharmonic fundamental where one is given, it was 3.3% off on average and 12% at worst, and its changes between defects in one host were 15% off, with the right sign in all 61 that were over 3%. Ten of those stretches have only a harmonic value, which was 5% too high on average. With the same anharmonic shifts, HSE06 was about 4% off (mostly too high), PBEsol 6% (mostly too low) and RPBE 3%. Over both H and heavier atoms, 45 isotope shifts were 4.6% off. Most of the measured lines were read in abstracts, reviews and tables, and no mode in a gap of the host's bands was among them.", "known_error": "In 95 defects in oxides, nitrides and other crystals with wide gaps, a cell of about twice this size changed local modes by 0.5% on average and 2.6% at most, but for one that relaxed otherwise. A 2×2×2 k-mesh changed those of about 120 defects by 0.2% on average and 3% at most. Harder PAW files at 950 eV changed 115 defects' modes by 0.5% on average and 7% at most. Moving every atom changed three defects' by at most 0.2%. A mode near a band's edge can count as local in one cell and not in another, and one can be missed if it's weakly localised, above all in a gap, or if it lies mostly on a displaced neighbour. Under 1,000 cm⁻¹ HSE06's values, which come from its forces, are now and then rough. ", "definitions": "A local mode here lies outside the perfect crystal's phonon bands (over 1% above their top, or in a gap and 2.5% clear of them), and has at least 30% of its kinetic energy on the light atoms and their neighbours. The defect's other atoms may have modes of their own, which are given apart, and only where they were calculated and lie over 2% above the bands. The point group is that of the atoms within about 3 Å of the defect, to 0.05 Å. Modes that it makes degenerate are given as one, at their mean, since the cell's shape and its k-points can split them, and can lower the point group too. Wavenumbers are harmonic unless they're called anharmonic, and are for each element's commonest isotope. Whether a mode shows in infrared absorption or Raman scattering isn't calculated. A light atom's force constants and own wavenumbers are with every other atom held, along its three principal axes, and aren't lines of a spectrum. Its quartiles are those of the wavenumbers among which its kinetic energy along that axis is shared once all atoms move. Inside the host's bands these are rough, since they rest mostly on the perfect crystal's force constants, and are no sharp lines. A small v is a vacancy.", "structure_in_r²SCAN": {"shape": "One Be lies 0.30 Å from a 3-fold site of B, with 3 N at 1.53 to 1.65 Å and 1 H at 1.85 Å. One H lies between the sites, with 1 N at 1.03 Å. Those two atoms are 1.85 Å apart.", "point_group": "Cs", "atoms_Å": {"H#1": "0.000 0.000 0.000", "N#2": "0.001 -0.450 0.926", "Be#3": "0.000 1.107 1.485", "N#4": "0.014 1.048 -2.137"}, "largest_force_left_eV/Å": 0.006}, "electrons_in_r²SCAN": {"net_spin_μB": 0, "least_gap_within_one_spin_at_the_k_point_eV": 4.92, "energies_of_other_net_spins_above_it_unrelaxed_eV": {"2 μB": 4.9}}, "top_of_the_host's_phonon_bands_in_r²SCAN": "1541 cm⁻¹, from the force constants of a perfect cell of 168 sites. Those lack the long-range field of the longest longitudinal optical waves, which may lie higher, or in a gap. Without that field a gap among the optical bands can also close, and a mode in it then isn't listed.", "local_modes": [{"r²SCAN_wavenumber_cm⁻¹": 3301, "degeneracy": 1, "lies": "114% above the host's phonon bands", "motion": "It mainly stretches N#2–H#1.", "shares_of_its_kinetic_energy": {"H#1": 0.94, "N#2": 0.06}, "moves_for_a_longest_of_1": {"H#1": "0.00 0.43 -0.90", "N#2": "0.00 -0.03 0.06"}, "changes_of_bonds_with_those_moves": {"H#1–N#2": 1.07}, "direction_of_H#1's_move": "25° from the c axis", "isotopes_in_r²SCAN": [{"change": "D in place of H at H#1", "wavenumber_cm⁻¹": 2409, "shift_cm⁻¹": -892.0, "ratio_of_H's_to_D's": 1.37}, {"change": "¹⁵N in place of ¹⁴N at N#2", "wavenumber_cm⁻¹": 3294, "shift_cm⁻¹": -6.8}], "anharmonic_in_r²SCAN": {"fundamental_cm⁻¹": 3133, "change_from_the_harmonic_%": -5.1, "first_overtone_cm⁻¹": 6090, "fundamental_with_D_cm⁻¹": 2320, "ratio_of_H's_to_D's": 1.35, "change_in_N#2–H#1_in_Å_and_energy_in_eV": ["-0.265 2.551", "-0.133 0.450", "0.000 0.000", "0.133 0.249", "0.265 0.761", "0.398 1.313", "0.530 1.803"]}, "by_method_cm⁻¹": {"r²SCAN": 3301, "HSE06": 3346, "PBEsol": 3160, "RPBE": 3254}, "methods'_range_as_%_of_their_mean": 5.7}], "light_atoms_in_r²SCAN": [{"atom": "H#1", "neighbours_Å": {"N#2": 1.029}, "nearest_N_O_or_F_that_it_faces": "N#4, at 2.38 Å from it and 3.41 Å from N#2, with an angle of 180° at the H", "principal_axes": [{"axis": "0.00 -0.43 0.90", "force_constant_eV/Å²": 37.9, "own_wavenumber_cm⁻¹": 3199, "quartiles_cm⁻¹": [3300, 3300, 3300]}, {"axis": "-1.00 0.00 0.00", "force_constant_eV/Å²": 4.27, "own_wavenumber_cm⁻¹": 1073, "quartiles_cm⁻¹": [1050, 1140, 1140]}, {"axis": "0.00 0.90 0.43", "force_constant_eV/Å²": 2.75, "own_wavenumber_cm⁻¹": 862, "quartiles_cm⁻¹": [670, 930, 930]}], "harmonic_zero_point_energy_saved_by_D_meV": 90}], "bonds_by_method_Å": {"H#1–N#2": {"r²SCAN": 1.029, "HSE06": 1.028, "PBEsol": 1.044, "RPBE": 1.033}, "H#1···N#4": {"r²SCAN": 2.38, "HSE06": 2.39, "PBEsol": 2.331, "RPBE": 2.35}}, "host_crystal": {"primitive_cell_Å": ["2.5040 0.0000 0.0000", "-1.2520 2.1685 0.0000", "0.0000 0.0000 6.6610"], "supercell_matrices": {"96 sites": [[3, 0, 1], [-3, 0, 1], [-2, -4, -1]]}}, "run_times": ["r²SCAN relaxation, force constants and local modes, in VASP, in the small cell (97 atoms): 979 s on 16 vCPUs (AMD EPYC).", "HSE06 relaxation and displacements, in VASP, in the small cell (97 atoms): 1,009 s on 16 vCPUs (AMD EPYC).", "PBEsol relaxation and displacements, in VASP, in the small cell (97 atoms): 163 s on 16 vCPUs (AMD EPYC).", "RPBE relaxation and displacements, in VASP, in the small cell (97 atoms): 267 s on 16 vCPUs (Intel Xeon).", "r²SCAN single point at another spin, in VASP, in the small cell (97 atoms): 181 s on 16 vCPUs (AMD EPYC)."]}